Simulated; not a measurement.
{"material": "amorphous SiO₂/largely crystalline HfO₂ with an oxide layer of 75% Ba and 25% Ge", "family": "dipole layers between amorphous silica and largely crystalline hafnia", "design": {"dopant": "Ba", "codopant": "Ge", "share": 25}, "added_cations_1e14_per_cm2": {"Ba": 5.44, "Ge": 1.81}, "method": "Learned potentials made this structure. NEP89 quenched the two films, and PET-MAD relaxed them, and then, with every mass set to 25 u, melted the middle of the stack at 5000 K, held it at 3200 K for 4.5 ps, cooled it to 1400 K in 9 ps and then to 100 K, and relaxed it. r²SCAN at 500 eV (PAW, Γ point, dipole correction) then relaxed it for up to 12 steps, towards 0.12 eV/Å. Atoms tagged 0 stayed where the potentials put them, and those tagged 2 moved as one body. The undoped stacks' and crystalline oxides' values were calculated beforehand in the DFT code, with the same PAW files. A threshold shift is the vacuum step of a blank, which is the same stack with a layer of HfO₂, less this stack's.", "check_against_measurements": "This method missed its check: for six elements, differences between mean shifts were 0.32 V off, where 0.25 was allowed and predicting no change gives 0.44. That supports a large change's direction, and not its size. The other quantities are unchecked. No measured shift was compared for Ba. No measured shift was compared for Ge.", "limits": "There is no silicon channel, gate metal or fixed charge, and the layer was put at the interface by hand. The potentials have no explicit long-range electrostatics. PET-MAD's energies favour large dipoles more than r²SCAN's do, so it probably exaggerates differences between layers. The slab's free faces can set its gap. The melt's height is fixed by an assumed volume for each oxide, which the added thickness mostly repeats.", "note": "This is one small glass. Its step scatters from glass to glass by 0.6 to 1.2 V, depending on the layer, so only the mean of many is a prediction. A state's shares are as the DFT code divides it among the atoms, and another division would give other shares.", "zero_of_the_shifts": "The blank only adds HfO₂ to HfO₂, which should shift nothing, yet its vacuum step lies 0.26 ± 0.05 V from that of the stack with no layer, for an unknown cause. So the zero of these shifts is unsure by about that much, and those from the blank were mostly more negative than the measured ones.", "threshold_shift_of_all_cells_V": {"mean": -1.152, "standard_error": 0.093, "cells": 126, "mean_from_the_stack_with_no_layer": -0.889}, "r2SCAN": {"vacuum_step_hafnia_less_silica_eV": -1.021, "slab_gap_eV": 3.873, "highest_filled_state_shares": {"Si": 0.0, "O": 0.93, "Hf": 0.04, "Ba": 0.02, "Ge": 0.0}, "lowest_empty_state_shares": {"Si": 0.0, "O": 0.4, "Hf": 0.59, "Ba": 0.0, "Ge": 0.0}, "threshold_shift_V": -0.459, "largest_force_left_eV_per_angstrom": 0.111, "dopants": {"Ba": {"effective_coordination_number": 5.57, "oxygen_bond_angstrom": 2.701, "share_of_its_oxygens_on_Si": 0.41, "share_of_its_oxygens_on_Hf": 0.5}, "Ge": {"effective_coordination_number": 3.93, "oxygen_bond_angstrom": 1.756, "share_of_its_oxygens_on_Si": 0.38, "share_of_its_oxygens_on_Hf": 0.25}}, "Si_O_Si_bridges": 44, "oxygens_on_one_Si": 8, "O_O_bonds": 0}, "structure_from_the_learned_potentials": {"cell_angstrom": [10.5, 10.5, 30.0], "elements": "Si O Si O O O O O O Si O O Si O O O Si O O O Si O O O Si O O O O O Si O Si Si Si Si Si Si O O O O O Si Si O O O Si O O Si O Si Si O O Si O Si O O O O Si O O O O O Si O O Hf O O O O O O O O Hf Hf O Hf O O Hf O O O O O O O O O Hf Hf Hf Hf Hf Hf Hf O Hf O O O O O Hf Hf Hf Hf O O O Hf O O O Hf O O O Hf O O O O O Hf Hf O O O O Hf O Hf O O Ba Ba Ba Ba O Ge O O O O O Ge O O O O Ba Ba", "tags": "001010011000010001111111000001010000111000110110110101100110010001101110211221221112112121212112221212111221111211212211222211222212122112121221111111111111111111", "positions_angstrom": [[4.132, 8.754, 6.112], [2.688, 8.373, 5.41], [8.366, 4.673, 13.418], [7.721, 10.191, 6.473], [8.12, 5.562, 12.069], [3.812, 10.216, 6.72], [1.936, 1.716, 6.23], [3.984, 3.078, 10.363], [7.832, 10.304, 19.065], [5.612, 3.394, 6.824], [0.353, 2.418, 8.32], [10.269, 0.332, 6.826], [8.254, 7.881, 8.647], [9.222, 2.99, 10.489], [8.756, 3.938, 8.082], [3.432, 5.638, 8.53], [9.342, 2.672, 8.914], [1.921, 1.158, 10.887], [6.884, 8.403, 14.519], [6.582, 2.642, 10.747], [6.79, 8.678, 12.926], [5.953, 5.164, 10.509], [7.323, 5.117, 17.132], [1.396, 6.362, 10.243], [0.407, 1.832, 6.782], [3.043, 1.366, 8.5], [9.001, 9.326, 8.63], [4.945, 4.82, 6.4], [0.233, 7.231, 5.732], [7.22, 4.983, 14.542], [9.237, 6.753, 6.17], [3.329, 7.722, 10.315], [8.638, 3.799, 6.456], [2.546, 6.866, 9.155], [3.883, 5.871, 6.975], [1.753, 7.31, 6.257], [2.031, 7.448, 11.37], [8.011, 2.446, 11.465], [4.396, 0.527, 10.766], [9.83, 2.774, 5.955], [2.514, 5.866, 6.08], [5.71, 3.415, 8.428], [2.894, 10.019, 12.697], [1.541, 10.309, 11.81], [7.04, 8.724, 6.254], [8.355, 0.916, 11.734], [0.222, 0.17, 12.697], [8.46, 1.379, 8.436], [5.53, 3.639, 10.02], [9.864, 4.647, 13.946], [4.424, 7.41, 7.0], [6.319, 5.169, 15.905], [5.634, 8.903, 5.45], [7.018, 6.286, 11.125], [9.065, 0.026, 12.905], [9.16, 6.843, 7.793], [8.917, 5.226, 5.742], [3.342, 1.553, 10.083], [7.833, 7.146, 10.012], [3.354, 1.25, 6.931], [6.888, 8.104, 7.776], [2.174, 6.762, 12.791], [7.098, 3.296, 6.159], [4.581, 2.198, 6.42], [8.854, 0.055, 7.586], [1.187, 8.858, 11.194], [4.305, 1.562, 13.32], [1.863, 7.658, 7.877], [7.961, 3.148, 12.918], [5.684, 9.863, 12.727], [4.37, 0.279, 12.401], [8.114, 7.74, 5.507], [9.194, 1.594, 24.536], [7.066, 1.836, 18.907], [8.092, 5.089, 20.934], [6.385, 1.592, 24.586], [9.195, 5.096, 24.533], [8.32, 8.554, 20.921], [1.455, 3.343, 22.774], [3.95, 8.592, 24.537], [5.698, 6.757, 18.935], [0.679, 1.304, 17.259], [1.771, 8.576, 18.77], [10.489, 10.341, 24.162], [5.385, 5.042, 20.678], [4.276, 3.381, 20.25], [3.945, 1.599, 24.532], [8.249, 6.839, 18.96], [7.822, 1.594, 23.063], [2.474, 3.878, 15.51], [3.986, 6.842, 22.577], [2.867, 10.363, 18.854], [9.201, 8.595, 24.536], [0.241, 9.947, 19.3], [4.06, 1.704, 16.752], [3.942, 5.096, 24.537], [6.384, 5.092, 24.587], [3.98, 3.35, 22.577], [6.915, 5.105, 19.177], [5.239, 6.843, 24.163], [6.934, 8.389, 19.117], [2.574, 5.094, 23.061], [9.663, 3.326, 20.521], [9.436, 6.705, 20.546], [4.223, 6.815, 20.394], [6.705, 3.343, 22.773], [10.492, 6.843, 24.158], [0.062, 1.496, 20.694], [8.409, 3.426, 18.975], [8.059, 1.651, 20.893], [0.549, 7.225, 19.586], [9.231, 3.342, 22.579], [1.549, 5.246, 19.117], [1.344, 1.326, 19.089], [7.822, 5.094, 23.062], [4.058, 10.39, 20.486], [9.234, 10.342, 22.579], [1.135, 5.094, 24.584], [5.379, 6.502, 15.838], [9.216, 10.445, 20.525], [1.135, 1.592, 24.59], [6.391, 8.595, 24.588], [6.708, 10.342, 22.77], [5.234, 3.344, 24.16], [0.137, 5.075, 20.711], [5.375, 8.814, 20.333], [6.71, 6.844, 22.776], [5.242, 10.342, 24.161], [1.458, 10.344, 22.774], [3.985, 10.34, 22.58], [1.337, 8.699, 16.893], [9.235, 6.845, 22.576], [2.907, 5.088, 20.841], [2.577, 8.594, 23.063], [2.571, 1.594, 23.063], [2.855, 1.698, 20.809], [2.998, 6.873, 18.772], [1.461, 6.845, 22.768], [0.884, 5.514, 17.348], [10.485, 3.342, 24.163], [6.724, 8.791, 17.168], [7.826, 8.594, 23.064], [1.142, 8.592, 24.586], [2.85, 8.57, 20.906], [2.502, 6.719, 15.704], [9.905, 3.617, 16.609], [1.696, 4.194, 12.916], [9.276, 9.987, 16.695], [6.285, 7.392, 12.066], [3.667, 3.369, 16.691], [5.328, 1.377, 20.079], [7.609, 1.581, 17.081], [5.216, 3.98, 15.945], [4.218, 8.972, 15.65], [0.73, 3.301, 19.113], [5.731, 8.236, 15.844], [8.76, 0.483, 14.389], [8.335, 9.083, 12.552], [5.796, 3.436, 18.82], [3.247, 3.873, 18.432], [2.466, 0.285, 15.524], [6.304, 1.639, 14.944]]}, "structure_after_r2SCAN": {"cell_angstrom": [10.5, 10.5, 30.0], "elements": "Si O Si O O O O O O Si O O Si O O O Si O O O Si O O O Si O O O O O Si O Si Si Si Si Si Si O O O O O Si Si O O O Si O O Si O Si Si O O Si O Si O O O O Si O O O O O Si O O Hf O O O O O O O O Hf Hf O Hf O O Hf O O O O O O O O O Hf Hf Hf Hf Hf Hf Hf O Hf O O O O O Hf Hf Hf Hf O O O Hf O O O Hf O O O Hf O O O O O Hf Hf O O O O Hf O Hf O O Ba Ba Ba Ba O Ge O O O O O Ge O O O O Ba Ba", "tags": "001010011000010001111111000001010000111000110110110101100110010001101110211221221112112121212112221212111221111211212211222211222212122112121221111111111111111111", "positions_angstrom": [[4.132, 8.754, 6.112], [2.688, 8.373, 5.41], [8.401, 4.724, 13.311], [7.721, 10.191, 6.473], [8.125, 5.532, 11.93], [3.812, 10.216, 6.72], [1.936, 1.716, 6.23], [3.968, 3.102, 10.349], [7.931, 10.657, 18.878], [5.612, 3.394, 6.824], [0.353, 2.418, 8.32], [10.269, 0.332, 6.826], [8.254, 7.881, 8.647], [9.227, 3.012, 10.478], [8.756, 3.938, 8.082], [3.432, 5.638, 8.53], [9.342, 2.672, 8.914], [1.912, 1.199, 10.858], [6.974, 8.46, 14.418], [6.57, 2.697, 10.754], [6.814, 8.697, 12.833], [5.886, 5.2, 10.476], [7.384, 5.434, 16.966], [1.401, 6.377, 10.244], [0.407, 1.832, 6.782], [3.043, 1.366, 8.5], [9.001, 9.326, 8.63], [4.945, 4.82, 6.4], [0.233, 7.231, 5.732], [7.264, 5.128, 14.399], [9.237, 6.753, 6.17], [3.322, 7.757, 10.288], [8.638, 3.799, 6.456], [2.546, 6.866, 9.155], [3.883, 5.871, 6.975], [1.753, 7.31, 6.257], [2.012, 7.519, 11.333], [8.008, 2.472, 11.437], [4.391, 0.535, 10.711], [9.83, 2.774, 5.955], [2.514, 5.866, 6.08], [5.71, 3.415, 8.428], [2.882, 10.028, 12.626], [1.524, 10.345, 11.755], [7.04, 8.724, 6.254], [8.319, 0.927, 11.628], [0.191, 0.196, 12.618], [8.46, 1.379, 8.436], [5.508, 3.663, 10.009], [9.903, 4.737, 13.821], [4.424, 7.41, 7.0], [6.369, 5.39, 15.748], [5.634, 8.903, 5.45], [6.983, 6.29, 11.081], [9.034, 0.03, 12.787], [9.16, 6.843, 7.793], [8.917, 5.226, 5.742], [3.336, 1.576, 10.072], [7.802, 7.157, 9.99], [3.354, 1.25, 6.931], [6.888, 8.104, 7.776], [2.157, 6.883, 12.771], [7.098, 3.296, 6.159], [4.581, 2.198, 6.42], [8.854, 0.055, 7.586], [1.164, 8.91, 11.106], [4.302, 1.57, 13.241], [1.863, 7.658, 7.877], [8.009, 3.168, 12.896], [5.693, 9.864, 12.63], [4.37, 0.273, 12.34], [8.114, 7.74, 5.507], [9.343, 1.966, 24.344], [7.177, 2.203, 18.726], [8.21, 5.463, 20.749], [6.534, 1.964, 24.395], [9.344, 5.468, 24.342], [8.432, 8.915, 20.732], [1.604, 3.715, 22.583], [4.099, 8.964, 24.346], [5.802, 7.12, 18.767], [0.756, 1.621, 17.086], [1.882, 8.922, 18.595], [10.638, 10.713, 23.971], [5.492, 5.404, 20.493], [4.382, 3.736, 20.067], [4.094, 1.971, 24.34], [8.35, 7.206, 18.762], [7.971, 1.965, 22.872], [2.549, 4.103, 15.342], [4.135, 7.214, 22.386], [2.97, 10.711, 18.662], [9.349, 8.966, 24.345], [0.354, 10.283, 19.137], [4.141, 1.963, 16.639], [4.091, 5.468, 24.346], [6.533, 5.464, 24.396], [4.128, 3.722, 22.386], [7.012, 5.464, 19.007], [5.388, 7.215, 23.971], [7.03, 8.752, 18.948], [2.722, 5.466, 22.87], [9.779, 3.688, 20.332], [9.539, 7.07, 20.35], [4.325, 7.177, 20.201], [6.854, 3.715, 22.582], [10.64, 7.215, 23.967], [0.162, 1.851, 20.497], [8.506, 3.799, 18.803], [8.172, 2.018, 20.698], [0.664, 7.577, 19.407], [9.38, 3.714, 22.388], [1.643, 5.599, 18.93], [1.446, 1.669, 18.902], [7.97, 5.465, 22.871], [4.16, 10.755, 20.292], [9.383, 10.714, 22.387], [1.284, 5.466, 24.393], [5.403, 6.711, 15.71], [9.323, 10.804, 20.335], [1.283, 1.964, 24.399], [6.54, 8.966, 24.397], [6.857, 10.714, 22.579], [5.383, 3.715, 23.969], [0.241, 5.438, 20.513], [5.474, 9.183, 20.148], [6.859, 7.216, 22.585], [5.391, 10.713, 23.97], [1.607, 10.716, 22.583], [4.133, 10.712, 22.388], [1.421, 9.015, 16.727], [9.383, 7.216, 22.385], [3.019, 5.453, 20.647], [2.726, 8.966, 22.871], [2.72, 1.966, 22.872], [2.968, 2.057, 20.628], [3.11, 7.223, 18.568], [1.61, 7.217, 22.577], [0.928, 5.865, 17.183], [10.634, 3.714, 23.972], [6.753, 9.133, 17.003], [7.975, 8.965, 22.872], [1.29, 8.964, 24.394], [2.963, 8.931, 20.708], [2.547, 7.0, 15.526], [9.949, 3.931, 16.484], [1.757, 4.301, 12.85], [9.396, 10.236, 16.566], [6.269, 7.379, 12.045], [3.741, 3.626, 16.536], [5.437, 1.719, 19.878], [7.76, 1.954, 16.91], [5.289, 4.188, 15.782], [4.307, 9.217, 15.451], [0.837, 3.647, 18.929], [5.791, 8.441, 15.718], [8.688, 0.493, 14.254], [8.346, 9.081, 12.393], [5.898, 3.789, 18.653], [3.345, 4.205, 18.243], [2.551, 0.546, 15.396], [6.32, 1.754, 14.865]]}, "run_times": ["melt and quench of 2 cells with the learned potential PET-MAD, 64 runs (162 atoms): 2,371 to 5,927 s each on 4 vCPUs (AMD EPYC, Intel Xeon).", "r²SCAN relaxation, 126 runs (162 atoms): 121 to 983 s each on 16 vCPUs (AMD EPYC, Intel Xeon).", "HSE06 single point, 4 runs (162 atoms): 377 to 1,024 s each on 16 vCPUs (AMD EPYC, Intel Xeon).", "r²SCAN relaxation (162 atoms): 635 s on 16 vCPUs (AMD EPYC)."]}